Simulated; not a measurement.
{"formula": "CrTeSe4", "space_group": "C2/m", "property": "one free layer's structure and bands, and the energy to peel it off the crystal", "method": {"name": "r²SCAN+rVV10", "program": "dft", "known_error": "Layers with moments or a Hubbard U are all but untested against measurement, and in our tests of r²SCAN+rVV10 on others its exfoliation energies lay within the wide scatter of measurements for three crystals and 35% under the one measurement for a fourth, and of gapless layers only graphene has been compared, whose work function it put 0.3 eV too low."}, "notes": ["The layer's values leave out spin–orbit coupling.", "The free layer keeps the order of spins that it has within the crystal, though the crystal as a whole is antiferromagnetic, and no other was tried.", "r²SCAN can give a metal moments that the real one lacks, so the layer's may be false, and so may the bands that it has with them.", "The shortest contact between the crystal's layers is Se–Se.", "The layer was relaxed with about 14 Å of vacuum between its images, keeping its symmetry, and wasn't tested for distortions or unstable vibrations. Its cell is converged to about 0.3% by its stress, with any steps made between relaxations in fixed cells.", "The space group and the ground state are the bulk crystal's, as are the sizes of the errors in the later notes, though their warnings about the method hold for the layer too.", "The remaining notes are on the crystal's structure and ground state.", "r²SCAN+rVV10 can give a metal moments that are too large, or that the real one lacks, and can choose the wrong order."], "caution": "Some of these results are doubtful; see the notes after them.", "values": {"exfoliation_energy_meV_per_Å2": 18.9, "exfoliation_energy_meV_per_atom": 77, "exfoliation_energy_from_a_better_stacking_meV_per_Å2": 20.1, "layer_band_gap_eV": 0.0, "layer_states_at_fermi_level_per_eV_per_atom": 0.22, "layer_band_overlap_eV": 0.22, "layer_work_function_eV": 5.64, "layer_magnetic_order": "ferromagnetic", "layer_net_moment_μB_per_formula_unit": 2.1, "layer_thickness_between_outermost_nuclei_Å": 3.1, "layer_strain_when_freed_percent": {"least": -0.6, "greatest": -0.5}, "layer_spacing_in_the_crystal_Å": 5.94, "shortest_contact_between_layers_Å": 3.51}, "structure": {"free_layer": {"layer_group_in_its_standard_setting": "p2/m11", "cell": {"a": 3.715, "b": 6.514, "gamma": 90.0}, "columns": ["element", "x", "y", "height_Å", "moment_within_its_sphere_μB"], "atoms": [["Cr", 0.0, 0.0, 0.0, 2.72], ["Te", 0.5, 0.5, 0.0, -0.01], ["Se", 0.0, 0.3043, -1.552, -0.12], ["Se", 0.5, 0.8511, -1.433, -0.18], ["Se", 0.5, 0.1489, 1.433, -0.18], ["Se", 0.0, 0.6957, 1.552, -0.12]], "relaxed_in": "r²SCAN+rVV10"}, "bulk_crystal": {"cell": {"a": 13.38, "b": 3.734, "c": 6.553, "beta": 117.47}, "sites": [["Cr", "2a", 0, 0, 0], ["Te", "2d", 0, 0.5, 0.5], ["Se", "4i", 0.1307, 0, 0.8179], ["Se", "4i", 0.38, 0, 0.7372]], "relaxed_in": "r²SCAN+rVV10", "starting_structure": "a calculated one from the Alexandria database"}}, "ground_state": {"method": "r²SCAN+rVV10", "program": "dft", "energy_above_hull_meV_per_atom": 19, "magnetic_order": "antiferromagnetic", "kind_of_order_is_decided_in_this_method": false}, "notes_on_the_results": {"notes": ["By an estimate from runs of rigid layers, the crystal would gain 1.2 meV/Å² by sliding its layers to another stacking.", "The layer's bands overlap only slightly, and the method makes gaps too narrow, so the real layer may have one.", "The remaining notes are on the crystal's structure and ground state.", "Another structure of this formula, one from Alexandria in space group P2/m, lies 5 meV per atom below the crystal.", "The magnetic order is undecided, since the lowest states are too close to rank with confidence.", "The ground state's bands, in r²SCAN+rVV10, touch or overlap only slightly, and that functional can close a real gap."]}, "run_times": {"this_property": ["r²SCAN+rVV10 single point, 12 runs (spin-polarised): from 13 s (6 atoms, 135 k-points, cell with vacuum) to 3.2 min (12 atoms, 810 k-points) on 16 vCPUs (AMD EPYC), summing to 21 min.", "r²SCAN+rVV10 relaxation in a fixed cell, 4 runs (6 atoms, 135 k-points, spin-polarised, cell with vacuum): from 16 s (4 steps) to 19 s (5 steps) on 16 vCPUs (AMD EPYC), summing to 68 s.", "r²SCAN+rVV10 single point with band energies, 4 runs (6 atoms, 135 k-points, spin-polarised, cell with vacuum): from 15 s (bands at 33 k-points) to 29 s (bands at 176 k-points) on 16 vCPUs (AMD EPYC), summing to 82 s.", "Together these used 6.3 vCPU-hours."]}}